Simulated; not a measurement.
{"formula": "CrW3S8", "space_group": "P-6m2", "property": "core-level shift in X-ray photoemission", "of": {"line": "W 4f", "reference": "tungsten, in space group 229"}, "method": {"name": "r²SCAN without spin–orbit coupling, with a core electron taken out of one atom in a supercell of 96 atoms, and the valence electrons relaxed (ΔSCF). Our own script subtracts the reference crystal's result", "program": "VASP 6.6.1", "known_error": "Our only tests on magnets were ten lines of Fe, Co, Ni, NiO, Co₃Sn₂S₂, CuBi₂O₄ and VN (to which r²SCAN gives moments), of which divalent Cu's lay 1.5 eV below the measured one, and the others from 0.7 below to 0.4 above, while in ionic oxides without moments most lines were about 1 eV too high."}, "notes": ["The sites of W are numbered as the structure lists them, and a value without a site is the mean over its atoms.", "A positive shift is a higher binding energy than the reference's. The initial-state part is from the level's depth in the ground state, and the screening part is positive where the hole is screened less well than in the reference. Satellites, vibrations and surfaces are left out.", "The level's depth is from the crystal's own cell, and the screening part from two runs of the supercell with the same settings, with the hole and without. There the hole's atom is a species of its own, and the others may have softer PAW files.", "The reference was calculated at its measured structure.", "The remaining notes are on the crystal's structure and ground state.", "r²SCAN+rVV10 can give a metal moments that are too large, or that the real one lacks, and can choose the wrong order."], "caution": "Some of these results are doubtful; see the notes after them.", "structure": {"cell": {"a": 3.165, "c": 24.793}, "sites": [["Cr", "1a", 0, 0, 0], ["W", "1d", "1/3", "2/3", 0.5], ["W", "2g", 0, 0, 0.2488], ["S", "2g", 0, 0, 0.437], ["S", "2h", "1/3", "2/3", 0.0582], ["S", "2i", "2/3", "1/3", 0.1857], ["S", "2i", "2/3", "1/3", 0.3118]], "relaxed_in": "r²SCAN+rVV10", "starting_structure": "a calculated one, made by putting other elements into a structure from the Materials Project or the Crystallography Open Database and relaxing it with the learned potential PET-OMat"}, "values": {"binding_energy_from_the_fermi_level_eV": 32.09, "binding_energy_shift_eV": 0.69, "initial_state_part_eV": 0.42, "screening_part_eV": 0.27, "binding_energy_from_the_fermi_level_by_site_eV": {"W1": 32.11, "W2": 32.08}, "binding_energy_shift_by_site_eV": {"W1": 0.71, "W2": 0.68}, "initial_state_part_by_site_eV": {"W1": 0.47, "W2": 0.39}, "screening_part_by_site_eV": {"W1": 0.24, "W2": 0.29}, "counted_from": "the Fermi level", "reference_counted_from": "the Fermi level"}, "ground_state": {"method": "r²SCAN+rVV10", "program": "our DFT code", "energy_above_hull_meV_per_atom": 48, "magnetic_order": "antiferromagnetic"}, "notes_on_the_results": {"notes": ["The spins were started in the crystal's antiferromagnetic order. The reference, tungsten, is calculated with no moments allowed, so any shift includes what the moments themselves do.", "The crystal has too few states at the Fermi level to take the hole's electron, so the supercell is left charged, with no correction for that. The energies may be too low by 0.1 to 0.3 eV.", "The remaining notes are on the crystal's structure and ground state.", "A non-collinear magnetic order, of which none was calculated, is likely to be lower.", "In its magnetic order, a distortion shifts atoms by up to 0.01 Å, which is averaged out in the structure that is given.", "The ground state's bands, in r²SCAN+rVV10, touch or overlap only slightly, and that functional can close a real gap."]}, "run_times": {"this_property": ["VASP, r²SCAN ground state with its core levels, 2 runs: 26 s (1 atom, 24×24×24 k-mesh) and 58 min (48 atoms, 96 k-points, spin-polarised) on 16 vCPUs.", "VASP, r²SCAN ΔSCF core-level binding energy from a ground state and a core-hole run, 5 runs: from 5.2 min (27 atoms, 4×4×4 k-mesh) to 6.6 h (96 atoms, 16 k-points, spin-polarised) on 16 vCPUs, summing to 18 h.", "Together these used 297 vCPU-hours.", "Its runs, timed or not, include those on its reference."]}}